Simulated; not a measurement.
{"formula": "Sc8As3PS3", "space_group": "R-3m", "property": "electric field gradients and quadrupole couplings", "method": {"name": "r²SCAN", "program": "dft", "known_error": "In our tests on 74 crystals, 83 quadrupole couplings of various elements lay typically 10% from the measured ones, and within 25% four times in five, though small ones can be far off."}, "notes": ["The gradients are for atoms at rest. Vzz is the tensor's principal value of largest size. A coupling is the size of eQVzz/h, for the isotope's tabulated quadrupole moment Q (Stone, IAEA, INDC(NDS)-0833, 2021). A site's number counts its element's sites in the structure's order."], "caution": "Some of these results are doubtful; see the notes after them.", "structure": {"cell": {"a": 7.488, "c": 18.505}, "sites": [["Sc", "6c", 0, 0, 0.2501], ["Sc", "18h", 0.1637, 0.8363, 0.0802], ["As", "9d", 0.5, 0, 0.5], ["P", "3a", 0, 0, 0], ["S", "9e", 0.5, 0, 0]], "relaxed_in": "r²SCAN", "starting_structure": "a calculated one from the Alexandria database"}, "values": {"sites": {"Sc1": {"Vzz_1e21_V_per_m2": 0.11, "asymmetry": 0.0, "isotope": "45Sc", "quadrupole_coupling_size_MHz": 0.592, "highest_NQR_line_MHz": 0.127}, "Sc2": {"Vzz_1e21_V_per_m2": 0.41, "asymmetry": 0.05, "isotope": "45Sc", "quadrupole_coupling_size_MHz": 2.17, "highest_NQR_line_MHz": 0.465}, "As": {"Vzz_1e21_V_per_m2": 1.59, "asymmetry": 0.72, "Vzz_axis": "at right angles to c", "isotope": "75As", "quadrupole_coupling_size_MHz": 12.0, "highest_NQR_line_MHz": 6.48}, "P": {"Vzz_1e21_V_per_m2": -0.24, "asymmetry": 0.0}, "S": {"Vzz_1e21_V_per_m2": 0.94, "asymmetry": 0.09, "isotope": "33S", "quadrupole_coupling_size_MHz": 1.58, "highest_NQR_line_MHz": 0.791}}}, "ground_state": {"method": "r²SCAN", "program": "dft", "energy_above_hull_meV_per_atom": 38, "magnetic_order": "none"}, "notes_on_the_results": {"notes": ["By Löwdin's projections, As's p orbital along the axis of Vzz holds 1.39 electrons, and the two across it 1.38 each on average. These counts move charge from anions to cations, so they compare only between sites with like neighbours, and to about 0.03 electron. In our tests an imbalance of under 0.2 electron followed the gradient poorly.", "At Sc1, Sc2, P and S, a coarser mesh of k-points may change the gradient by up to a quarter, or by 0.04 × 10²¹ V/m² where it is small."]}, "run_times": {"this_property": ["r²SCAN single point with electric field gradients, 2 runs (15 atoms): 9 s (7×7×7 k-mesh) and 16 s (9×9×9 k-mesh) on 16 vCPUs (AMD EPYC).", "r²SCAN single point (15 atoms, 7×7×7 k-mesh): 13 s on 16 vCPUs (AMD EPYC).", "Together these used 10 vCPU-minutes."]}}